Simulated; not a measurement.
{"formula": "Bi12GeO20", "space_group": "I23", "property": "the gap and the moments in a hybrid functional", "method": {"name": "a hybrid functional, starting from the crystal as relaxed in r²SCAN", "program": "dft", "settings": {"hybrid": "r2SCANh"}, "run_in": "r²SCANh", "as_run": ["The DFT code calculated the crystal as relaxed in r²SCAN, with no atom moved, in r²SCANh, which has 10% exact exchange at every range, with the rest of exchange and correlation from r²SCAN."], "in_general": "Bands and any moments are made self-consistent in the hybrid from the ground state's magnetic order, with atoms held and without spin–orbit coupling. The less a crystal screens, the more exact exchange it needs. In our tests against 125 nonmagnetic solids' measured gaps, HSE06 was mostly nearer where PBE0 gave under 5 eV, which averaged 0.5 too wide. PBE0 was nearer above. Beyond 6.5 eV both fell short. The DFT code gives the levels and the moments, and our own scripts find the band edges among them.", "caveats": ["Spin–orbit coupling, which is left out, may narrow this gap. In our tests on 266 insulators with bismuth, pooled over methods from PBE and r²SCAN to hybrids and G₀W₀, it took 0.45 eV off the gap in the median, and up to 1.7."]}, "notes": ["The DFT code calculated the crystal as relaxed in r²SCAN, with no atom moved, in r²SCANh, which has 10% exact exchange at every range, with the rest of exchange and correlation from r²SCAN."], "structure": {"cell": {"a": 10.191}, "sites": [["Bi", "24f", 0.0165, 0.1762, 0.6813], ["Ge", "2a", 0, 0, 0], ["O", "8c", 0.1003, 0.1003, 0.1003], ["O", "8c", 0.3049, 0.3049, 0.3049], ["O", "24f", 0.0127, 0.3663, 0.2515]], "relaxed_in": "r²SCAN", "starting_structure": "a measured one from the Crystallography Open Database"}, "values": {"band_gap_by_r²SCANh_in_eV": 3.6}, "notes_on_the_results": {"notes": ["Band gap (r²SCANh): 3.60 eV, indirect, from Γ to H. The least direct gap is 3.95 eV, at a point near k = (0.6, 0, 0). Spin–orbit coupling, which is left out, may narrow this gap. In our tests on 266 insulators with bismuth, pooled over methods from PBE and r²SCAN to hybrids and G₀W₀, it took 0.45 eV off the gap in the median, and up to 1.7. r²SCAN's own gap is 2.94 eV, and its least direct gap is 3.28 eV. Here k is in the reciprocal axes of the conventional cell."]}, "run_times": {"this_calculation": ["r²SCANh single point with band energies (33 atoms, 3×3×3 k-mesh, bands at 4 k-points): 4.2 min on 16 vCPUs (AMD EPYC)."]}}